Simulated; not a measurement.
{"formula": "Sc(NH3)Cl3", "space_group": "P-1", "property": "Seebeck coefficient against doping and temperature", "of": {"carriers": "electrons"}, "method": {"name": "Boltzmann equation at a constant relaxation time, on HSE06's bands with spin–orbit coupling, as our own script fitted them to its levels and r²SCAN's", "program": "The DFT code and BoltzTraP2 26.3.1", "known_error": "In our only tests with gaps over 1 eV in r²SCAN, on three oxides and TiCoSb, whose gaps reach 2.2 eV, it fell short of all 14 measured coefficients, typically by a third. Our checks add no k-points between the lines that a note describes, so a value can occasionally be off by several times what they show, above all where many bands cross near an edge, as in a supercell."}, "notes": ["Each mass is that of one parabolic band with as many electrons and the same conductivity or Seebeck coefficient.", "The values without an axis are for grains of all orientations side by side. In so low a symmetry the axes are the conductivity's principal ones, which are found anew at each doping and temperature.", "While one sign of carrier conducts, the coefficient depends on how the relaxation time changes with energy, and not on its length. The second set of values has scattering in proportion to the density of states, which in doped crystals missed measurements by more, nearly always falling short, and sometimes had the wrong sign.", "Doping only moves the Fermi level in the static crystal's bands, which is crude at 10²¹ per cm³. Phonon drag and polarons are left out, and whether the crystal can be so doped or so heated isn't calculated.", "The remaining notes are on the crystal's structure and ground state.", "The gap in r²SCAN+rVV10 is typically 20 to 30% too narrow, by our tests."], "caution": "Some of these results are doubtful; see the notes after them.", "values": {"net_doping_per_cm3": [1e+18, 1e+19, 1e+20, 1e+21], "seebeck_coefficient_microvolt_per_K": {"300 K": [-703, -504, -307, -117], "600 K": [-764, -566, -367, -169], "900 K": [-800, -601, -403, -205]}, "seebeck_coefficient_with_scattering_by_density_of_states_microvolt_per_K": {"300 K": [-652, -454, -257, -72], "600 K": [-729, -531, -332, -138], "900 K": [-776, -577, -379, -184]}, "seebeck_coefficient_by_axis_microvolt_per_K": {"best conducting": {"300 K": [-712, -514, -317, -126], "600 K": [-773, -574, -376, -178], "900 K": [-806, -608, -409, -211]}, "second": {"300 K": [-690, -492, -297, -109], "600 K": [-754, -556, -357, -158], "900 K": [-797, -599, -400, -204]}, "third": {"300 K": [-685, -486, -287, -90], "600 K": [-739, -540, -342, -142], "900 K": [-772, -574, -375, -175]}}, "conductivity_over_relaxation_time_1e18_per_ohm_m_s": {"300 K": [0.0061, 0.061, 0.59, 4.8], "600 K": [0.0034, 0.034, 0.34, 2.9], "900 K": [0.0023, 0.023, 0.23, 2.1]}, "conductivity_over_relaxation_time_by_axis_1e18_per_ohm_m_s": {"best conducting": {"300 K": [0.011, 0.11, 1.1, 9.2], "600 K": [0.0067, 0.067, 0.66, 5.8], "900 K": [0.0047, 0.047, 0.47, 4.2]}, "second": {"300 K": [0.0038, 0.038, 0.37, 2.9], "600 K": [0.002, 0.02, 0.2, 1.6], "900 K": [0.0013, 0.013, 0.13, 1.1]}, "third": {"300 K": [0.0034, 0.034, 0.33, 2.3], "600 K": [0.0016, 0.016, 0.16, 1.2], "900 K": [0.00095, 0.0095, 0.094, 0.79]}}, "fermi_level_above_the_conduction_band_bottom_eV": {"300 K": [-0.16, -0.1, -0.03, 0.04], "600 K": [-0.37, -0.25, -0.13, 0.0], "900 K": [-0.61, -0.43, -0.25, -0.06]}, "conductivity_mass_in_electron_masses": {"300 K": [4.6, 4.7, 4.8, 5.9], "600 K": [8.2, 8.2, 8.3, 9.7], "900 K": [12, 12, 12, 14]}, "seebeck_mass_in_electron_masses": {"300 K": [5.1, 5.1, 5.0, 4.4], "600 K": [4.1, 4.1, 4.0, 3.7], "900 K": [3.6, 3.6, 3.6, 3.3]}, "highest_power_factor_over_relaxation_time_1e10_W_per_m_K2_s": {"300 K": 8.1, "600 K": 8.5, "900 K": 8.6}, "doping_at_that_power_factor_per_cm3": {"300 K": 4e+20, "600 K": 7e+20, "900 K": 1e+21}, "seebeck_coefficient_at_that_power_factor_microvolt_per_K": {"300 K": -182, "600 K": -196, "900 K": -205}, "gap_of_these_bands_eV": 5.27}, "structure": {"cell": {"a": 6.924, "b": 9.06, "c": 9.141, "alpha": 72.44, "beta": 78.03, "gamma": 78.82}, "sites": [["Sc", "2i", 0.0834, 0.1948, 0.4386], ["Sc", "2i", 0.3999, 0.3087, 0.0503], ["N", "2i", 0.2918, 0.2866, 0.5353], ["N", "2i", 0.2982, 0.7983, 0.0425], ["H", "2i", 0.1843, 0.7729, 0.0036], ["H", "2i", 0.2756, 0.4062, 0.4997], ["H", "2i", 0.2674, 0.2569, 0.6541], ["H", "2i", 0.2681, 0.762, 0.1613], ["H", "2i", 0.2842, 0.9177, 0.0134], ["H", "2i", 0.4386, 0.2488, 0.5034], ["Cl", "2i", 0.0889, 0.4212, 0.2019], ["Cl", "2i", 0.1061, 0.955, 0.6633], ["Cl", "2i", 0.2087, 0.6786, 0.434], ["Cl", "2i", 0.2272, 0.1912, 0.9241], ["Cl", "2i", 0.4, 0.08, 0.2863], ["Cl", "2i", 0.4137, 0.5503, 0.8299]], "relaxed_in": "r²SCAN+rVV10", "starting_structure": "a measured one from the Crystallography Open Database"}, "ground_state": {"method": "r²SCAN+rVV10", "program": "dft", "energy_above_hull_meV_per_atom": 0, "magnetic_order": "none"}, "notes_on_the_results": {"notes": ["The bands are r²SCAN's, corrected by a fit to HSE06's own levels at 36 k-points. Near the edges the fit misses a point that is left out of it by about 2 meV, on average.", "The bands have a gap of 5.27 eV, against a gap of 4.16 eV in r²SCAN with spin–orbit coupling.", "Within 0.3 eV of their bottom, the conduction bands have minima at a point near k = (−0.07, 0.15, 0.15) (2 valleys) and at the zone-boundary point k = (0, 0.5, 0) (one valley, 0.21 eV higher). Here k is in the reciprocal axes of the conventional cell. Valleys with a barrier of under 15 meV between them count as one. Where two bands cross, the interpolation can make the crossing look like a valley.", "The sums count the calculated bands' states within 1.2 eV of the band edges, with BoltzTraP2's limit on the Fermi function's argument (fd._FD_XMAX) set to 60. For the second set, our script finds the mean squared velocity at each energy in bins of 0.005 meV, on up to eight randomly shifted k-meshes.", "BoltzTraP2 interpolated the bands from 708 k-points that symmetry leaves distinct, and misses further points near the edges by about 1 meV. The crystal's lattice planes lie up to 8.6 Å apart, so each k-point near a band edge was put on a line of 16 across the zone, at right angles to those planes. As a check, the sums were repeated with lines of half as many, and with a Fourier series that is smoother from one line to the next, each time with other random shifts. That changes the given tables of Seebeck coefficients and conductivities by 2% or less, with a coefficient's size taken as at least 86 μV/K and at most 500.", "The highest power factor is sought among the dopings of 10¹⁷ to 10²¹ per cm³ that give the coefficient the carriers' own sign, and leave the Fermi level within 0.5 eV of the gap. At 900 K it is still rising at one of those limits."]}, "run_times": {"this_property": ["r²SCAN single point, 2 runs (32 atoms): 10 s (24 k-points) and 17 s (80 k-points) on 16 vCPUs (AMD EPYC).", "r²SCAN single point with band energies, 3 runs (32 atoms, 24 k-points): from 11 s (bands at 30 k-points) to 26 s (bands at 94 k-points) on 16 vCPUs (AMD EPYC), summing to 50 s.", "r²SCAN+SOC single point with band energies, 5 runs (32 atoms, 24 k-points): from 17 s (bands at 4 k-points) to 77 s (bands at 71 k-points) on 16 vCPUs, summing to 4.8 min.", "Gaussian-process model of a hybrid's correction to the bands, 3 runs: 1 to 2 s each on 4 vCPUs (AMD EPYC), summing to 5 s.", "HSE06+SOC single point with band energies, 3 runs (32 atoms, 8 k-points, light settings): from 67 s (bands at 9 k-points) to 3.7 min (bands at 12 k-points) on 32 vCPUs, summing to 7.6 min.", "r²SCAN+SOC single point with band energies, 7 runs (32 atoms, 24 k-points): from 62 s to 6.5 min (both of those: bands at 84 k-points) on 16 vCPUs (Intel Xeon), summing to 21 min.", "BoltzTraP2, band interpolation and Boltzmann transport, 3 runs (32 atoms, 29 bands): from 32 s (356 irreducible k-points) to 47 s (708 irreducible k-points) on 4 vCPUs (AMD EPYC), summing to 2.0 min.", "BoltzTraP2, band interpolation and search for valleys (32 atoms, 29 bands, 130 irreducible k-points): 3 s on 4 vCPUs (AMD EPYC).", "Together these used 11 vCPU-hours."]}}